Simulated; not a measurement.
{"material": "amorphous SiO₂/largely crystalline HfO₂ with an oxide layer of 50% Lu and 50% Nb, at 3.6×10¹⁴ cations/cm²", "family": "thinner and thicker dipole layers between amorphous silica and largely crystalline hafnia", "design": {"dopant": "Lu", "codopant": "Nb", "share": 50, "cations": 4}, "added_cations_1e14_per_cm2": {"Lu": 1.81, "Nb": 1.81}, "method": "Learned potentials made this structure. NEP89 quenched the two films, and PET-MAD relaxed them, and then, with every mass set to 25 u, melted the middle of the stack at 5000 K, held it at 3200 K for 4.5 ps, cooled it to 1400 K in 9 ps and then to 100 K, and relaxed it. r²SCAN at 500 eV (PAW, Γ point, dipole correction) then relaxed it for up to 12 steps, towards 0.12 eV/Å. Atoms tagged 0 stayed where the potentials put them, and those tagged 2 moved as one body. The undoped stacks' and crystalline oxides' values were calculated beforehand in the DFT code, with the same PAW files. A threshold shift is the vacuum step of a blank, which is the same stack with a layer of HfO₂, less this stack's. The blank's layer has as many cations as this one. What HSE06 adds to the blank is taken from a blank with eight. No cell was tested for whether bonds still join the silica to the hafnia.", "check_against_measurements": "At this dose the method failed its check. With La, Al and Y, mean shifts from the blank were 0.165 V off, where predicting no shift gives 0.166, though the three came out in the measured order. From the stack with no layer, which wasn't the check's zero, they were 0.05 V off. The measured values were interpolated or scaled from other doses, and the other elements and quantities are unchecked at this one. No measured shift was compared for Lu. No measured shift was compared for Nb.", "limits": "There is no silicon channel, gate metal or fixed charge, and the layer was put at the interface by hand. The potentials have no explicit long-range electrostatics. PET-MAD's energies favour large dipoles more than r²SCAN's do, so it probably exaggerates differences between layers. The slab's free faces can set its gap. The melt's height is fixed by an assumed volume for each oxide, which the added thickness mostly repeats.", "note": "This is one small glass. Its step scatters from glass to glass by 0.6 to 1.2 V, depending on the layer, so only the mean of many is a prediction. A state's shares are as the DFT code divides it among the atoms, and another division would give other shares.", "zero_of_the_shifts": "The blank only adds HfO₂ to HfO₂, which should shift nothing, yet its vacuum step lies 0.21 ± 0.05 V from that of the stack with no layer, for an unknown cause. So the zero of these shifts is unsure by about that much, and those from the blank were mostly more negative than the measured ones. This layer's mean shift is negative from the blank and positive from the stack with no layer, so the calculation doesn't show which way it moves a threshold.", "threshold_shift_of_all_cells_V": {"mean": -0.045, "standard_error": 0.076, "cells": 127, "mean_from_the_stack_with_no_layer": 0.175}, "r2SCAN": {"vacuum_step_hafnia_less_silica_eV": -0.756, "slab_gap_eV": 3.801, "highest_filled_state_shares": {"O": 0.95, "Si": 0.0, "Hf": 0.03, "Nb": 0.0, "Lu": 0.01}, "lowest_empty_state_shares": {"O": 0.32, "Si": 0.01, "Hf": 0.04, "Nb": 0.59, "Lu": 0.03}, "threshold_shift_V": -0.707, "largest_force_left_eV_per_angstrom": 0.094, "dopants": {"Lu": {"effective_coordination_number": 4.66, "oxygen_bond_angstrom": 2.168, "share_of_its_oxygens_on_Si": 0.5, "share_of_its_oxygens_on_Hf": 0.5}, "Nb": {"effective_coordination_number": 4.78, "oxygen_bond_angstrom": 1.942, "share_of_its_oxygens_on_Si": 0.36, "share_of_its_oxygens_on_Hf": 0.55}}, "Si_O_Si_bridges": 43, "oxygens_on_one_Si": 10, "O_O_bonds": 0}, "structure_from_the_learned_potentials": {"cell_angstrom": [10.5, 10.5, 28.0], "elements": "O Si O Si O O Si Si O Si O Si O O O O Si O O O O Si Si O O O Si O O O O O Si O O O O Si O O O O Si O O Si Si Si O O O Si O O Si O O O O O O Si Si O O O O O Si Si Si Si O O O O O Hf O Hf O Hf O O O O Hf O O O Hf O O O Hf Hf O O O O O Hf O O O Hf O O O O O Hf Hf Hf Hf Hf Hf O O Hf O O O O Hf Hf O Hf O O Hf O Hf O O O O Hf Hf Hf O O O O Nb O O Lu Nb O O O O Lu O O", "tags": "110001111000001110101000011001101010100010010100000011001001111111111100121211121111221212211211111221221222122112122122212212122222111122121211111111111111", "positions_angstrom": [[3.0, 10.32, 12.762], [6.97, 1.226, 12.932], [5.775, 4.204, 5.54], [0.482, 7.724, 6.183], [7.397, 4.171, 7.55], [2.93, 3.782, 10.004], [5.594, 10.049, 10.906], [4.518, 7.366, 11.594], [6.374, 2.602, 13.496], [7.151, 4.893, 6.103], [1.87, 5.605, 8.419], [2.647, 4.184, 8.429], [4.549, 8.046, 6.441], [10.038, 4.964, 7.415], [7.202, 2.537, 9.667], [7.583, 5.19, 9.945], [6.54, 6.396, 9.704], [0.224, 9.252, 5.639], [7.564, 7.673, 9.719], [6.677, 8.81, 7.554], [5.794, 0.75, 11.922], [1.114, 0.074, 6.092], [10.056, 5.0, 5.784], [2.691, 8.866, 8.344], [0.391, 0.531, 7.46], [3.932, 6.643, 12.867], [2.672, 3.541, 11.623], [0.072, 7.45, 7.759], [1.223, 1.496, 5.31], [10.165, 5.878, 9.914], [0.397, 0.331, 12.735], [8.544, 4.627, 5.279], [2.97, 9.25, 9.873], [0.797, 4.043, 5.303], [1.843, 2.085, 11.595], [3.434, 2.932, 5.595], [6.882, 10.138, 9.907], [5.918, 7.465, 7.072], [4.088, 4.281, 7.694], [10.306, 6.548, 5.301], [2.412, 8.321, 14.32], [8.363, 1.619, 7.645], [0.286, 5.98, 8.44], [9.337, 3.591, 10.997], [2.669, 10.062, 6.145], [9.09, 6.565, 13.644], [9.507, 0.617, 8.267], [7.537, 9.067, 8.9], [5.611, 6.534, 8.365], [2.092, 7.518, 6.131], [8.942, 9.605, 8.372], [4.738, 3.371, 6.497], [8.29, 1.558, 11.987], [9.644, 1.294, 9.761], [7.131, 2.637, 8.035], [1.788, 3.089, 7.557], [8.789, 5.904, 12.177], [5.706, 2.26, 7.268], [6.842, 6.506, 6.135], [2.006, 5.717, 18.966], [4.296, 10.191, 9.956], [8.538, 2.209, 10.521], [4.795, 2.771, 13.922], [5.461, 6.272, 10.872], [3.969, 3.341, 12.607], [3.243, 7.869, 10.685], [5.483, 8.676, 11.761], [1.747, 10.114, 10.496], [1.802, 0.461, 11.9], [8.972, 5.197, 10.765], [1.808, 2.898, 5.919], [3.081, 8.616, 6.779], [5.349, 2.542, 18.377], [1.988, 9.086, 22.717], [7.36, 0.062, 13.961], [5.488, 9.083, 22.713], [5.673, 5.328, 18.994], [0.23, 6.799, 18.571], [10.449, 8.638, 18.166], [3.738, 2.686, 22.279], [2.642, 2.745, 17.356], [3.696, 1.343, 18.453], [10.31, 1.03, 16.931], [8.003, 7.735, 13.991], [3.741, 4.156, 20.888], [7.24, 4.154, 20.897], [5.638, 4.051, 17.074], [1.996, 6.642, 22.661], [2.037, 0.262, 19.068], [0.237, 4.158, 20.9], [7.237, 2.681, 22.283], [3.5, 8.116, 17.488], [5.406, 0.082, 18.998], [8.987, 6.642, 22.668], [5.233, 9.191, 17.345], [0.114, 0.019, 18.501], [1.805, 0.03, 15.405], [5.107, 9.103, 15.195], [3.928, 0.239, 16.829], [1.991, 3.834, 22.709], [7.242, 1.429, 20.697], [1.315, 1.923, 16.038], [3.746, 6.684, 20.703], [0.23, 1.432, 20.702], [2.39, 5.224, 14.979], [5.49, 5.273, 21.185], [0.235, 9.404, 20.903], [7.241, 6.682, 20.706], [0.107, 7.222, 13.51], [3.736, 9.404, 20.896], [8.986, 3.833, 22.717], [1.969, 4.846, 16.82], [3.948, 6.65, 18.633], [3.739, 7.935, 22.289], [2.099, 6.364, 13.522], [0.238, 7.937, 22.296], [8.988, 5.274, 21.193], [0.649, 6.296, 16.768], [5.489, 1.39, 22.649], [7.238, 7.934, 22.293], [3.737, 1.429, 20.697], [8.749, 0.275, 19.108], [7.24, 9.401, 20.898], [5.489, 6.64, 22.662], [7.176, 6.596, 18.368], [0.236, 2.686, 22.287], [0.261, 3.671, 16.707], [5.489, 0.018, 21.18], [0.24, 6.684, 20.711], [8.986, 9.085, 22.721], [1.986, 0.021, 21.186], [5.485, 3.832, 22.709], [8.901, 3.888, 15.997], [3.965, 5.253, 17.191], [1.445, 2.644, 14.294], [8.999, 5.877, 18.953], [1.986, 1.394, 22.653], [8.986, 0.021, 21.186], [7.106, 1.242, 18.33], [1.991, 5.274, 21.187], [7.216, 5.267, 16.831], [8.984, 1.391, 22.66], [6.905, 10.492, 16.8], [7.569, 2.795, 17.166], [3.548, 10.035, 14.684], [7.036, 7.969, 16.774], [9.336, 9.362, 15.605], [10.403, 2.552, 12.984], [7.601, 9.152, 15.289], [5.627, 7.851, 18.863], [4.931, 3.639, 15.274], [1.691, 4.691, 12.224], [4.254, 1.296, 14.38], [0.484, 9.265, 14.269], [9.121, 2.621, 14.582], [9.098, 5.408, 14.731]]}, "structure_after_r2SCAN": {"cell_angstrom": [10.5, 10.5, 28.0], "elements": "O Si O Si O O Si Si O Si O Si O O O O Si O O O O Si Si O O O Si O O O O O Si O O O O Si O O O O Si O O Si Si Si O O O Si O O Si O O O O O O Si Si O O O O O Si Si Si Si O O O O O Hf O Hf O Hf O O O O Hf O O O Hf O O O Hf Hf O O O O O Hf O O O Hf O O O O O Hf Hf Hf Hf Hf Hf O O Hf O O O O Hf Hf O Hf O O Hf O Hf O O O O Hf Hf Hf O O O O Nb O O Lu Nb O O O O Lu O O", "tags": "110001111000001110101000011001101010100010010100000011001001111111111100121211121111221212211211111221221222122112122122212212122222111122121211111111111111", "positions_angstrom": [[2.959, 10.47, 12.683], [6.856, 1.334, 12.892], [5.775, 4.204, 5.54], [0.482, 7.724, 6.183], [7.397, 4.171, 7.55], [2.916, 3.793, 9.99], [5.562, 10.118, 10.872], [4.478, 7.459, 11.632], [6.266, 2.712, 13.458], [7.151, 4.893, 6.103], [1.87, 5.605, 8.419], [2.647, 4.184, 8.429], [4.549, 8.046, 6.441], [10.038, 4.964, 7.415], [7.177, 2.543, 9.658], [7.517, 5.194, 9.941], [6.504, 6.426, 9.725], [0.224, 9.252, 5.639], [7.559, 7.678, 9.72], [6.677, 8.81, 7.554], [5.726, 0.879, 11.822], [1.114, 0.074, 6.092], [10.056, 5.0, 5.784], [2.691, 8.866, 8.344], [0.391, 0.531, 7.46], [3.898, 6.74, 12.911], [2.587, 3.624, 11.596], [0.072, 7.45, 7.759], [1.223, 1.496, 5.31], [10.124, 5.892, 9.896], [0.317, 0.395, 12.672], [8.544, 4.627, 5.279], [2.936, 9.31, 9.864], [0.797, 4.043, 5.303], [1.73, 2.185, 11.576], [3.434, 2.932, 5.595], [6.87, 10.145, 9.895], [5.918, 7.465, 7.072], [4.088, 4.281, 7.694], [10.306, 6.548, 5.301], [2.255, 8.47, 14.189], [8.363, 1.619, 7.645], [0.286, 5.98, 8.44], [9.292, 3.63, 10.974], [2.669, 10.062, 6.145], [8.958, 6.647, 13.599], [9.507, 0.617, 8.267], [7.537, 9.067, 8.9], [5.611, 6.534, 8.365], [2.092, 7.518, 6.131], [8.942, 9.605, 8.372], [4.738, 3.371, 6.497], [8.216, 1.623, 11.984], [9.618, 1.302, 9.766], [7.131, 2.637, 8.035], [1.788, 3.089, 7.557], [8.692, 5.984, 12.125], [5.706, 2.26, 7.268], [6.842, 6.506, 6.135], [1.774, 5.913, 18.907], [4.277, 10.227, 9.902], [8.512, 2.232, 10.513], [4.687, 2.893, 13.892], [5.414, 6.373, 10.885], [3.882, 3.438, 12.565], [3.182, 7.958, 10.736], [5.434, 8.778, 11.773], [1.704, 10.204, 10.434], [1.722, 0.55, 11.843], [8.915, 5.235, 10.744], [1.808, 2.898, 5.919], [3.081, 8.616, 6.779], [5.151, 2.723, 18.317], [1.75, 9.314, 22.674], [7.183, 0.156, 13.918], [5.25, 9.312, 22.67], [5.433, 5.522, 18.952], [-0.014, 6.959, 18.528], [10.239, 8.802, 18.136], [3.501, 2.914, 22.236], [2.474, 2.943, 17.335], [3.493, 1.531, 18.426], [10.184, 1.16, 16.89], [7.892, 7.833, 13.958], [3.503, 4.384, 20.845], [7.002, 4.383, 20.854], [5.415, 4.247, 17.038], [1.759, 6.871, 22.618], [1.814, 0.475, 19.026], [-0.0, 4.387, 20.858], [6.999, 2.91, 22.241], [3.274, 8.301, 17.419], [5.18, 0.27, 18.954], [8.749, 6.87, 22.626], [5.022, 9.379, 17.304], [-0.106, 0.182, 18.485], [1.623, 0.146, 15.308], [4.925, 9.248, 15.164], [3.689, 0.419, 16.788], [1.754, 4.063, 22.666], [7.004, 1.658, 20.654], [1.211, 2.035, 16.024], [3.508, 6.912, 20.66], [-0.008, 1.661, 20.66], [2.162, 5.415, 14.933], [5.253, 5.501, 21.142], [-0.002, 9.632, 20.86], [7.003, 6.91, 20.663], [-0.026, 7.297, 13.473], [3.498, 9.632, 20.853], [8.748, 4.061, 22.674], [1.736, 5.021, 16.773], [3.714, 6.84, 18.572], [3.501, 8.163, 22.247], [2.001, 6.505, 13.436], [-0.0, 8.166, 22.254], [8.75, 5.502, 21.15], [0.345, 6.409, 16.727], [5.251, 1.618, 22.606], [7.0, 8.162, 22.25], [3.499, 1.657, 20.654], [8.529, 0.486, 19.062], [7.002, 9.63, 20.856], [5.251, 6.868, 22.62], [6.951, 6.762, 18.329], [-0.002, 2.914, 22.244], [0.096, 3.773, 16.63], [5.251, 0.246, 21.137], [0.002, 6.913, 20.668], [8.748, 9.314, 22.678], [1.748, 0.25, 21.143], [5.247, 4.06, 22.667], [8.733, 3.968, 15.944], [3.739, 5.439, 17.133], [1.33, 2.773, 14.282], [8.761, 6.046, 18.939], [1.748, 1.622, 22.611], [8.748, 0.25, 21.144], [6.887, 1.42, 18.276], [1.753, 5.503, 21.144], [7.006, 5.429, 16.81], [8.746, 1.619, 22.617], [6.697, 10.649, 16.76], [7.386, 2.95, 17.118], [3.384, 10.182, 14.625], [6.852, 8.126, 16.743], [9.149, 9.506, 15.593], [10.291, 2.62, 12.981], [7.426, 9.262, 15.253], [5.398, 8.035, 18.798], [4.787, 3.802, 15.212], [1.634, 4.817, 12.145], [4.13, 1.434, 14.358], [0.296, 9.357, 14.233], [8.986, 2.67, 14.566], [8.92, 5.464, 14.654]]}, "run_times": ["melt and quench of 2 cells with the learned potential PET-MAD, 64 runs (156 atoms): 2,317 to 8,830 s each on 4 vCPUs (AMD EPYC, Intel Xeon).", "r²SCAN relaxation, 128 runs (156 atoms): 82 to 700 s each on 16 vCPUs (AMD EPYC, Intel Xeon).", "HSE06 single point, 4 runs (156 atoms): 394 to 645 s each on 16 vCPUs (AMD EPYC, Intel Xeon)."]}